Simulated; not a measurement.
{"formula": "Ba8Te4Se3S", "space_group": "R-3m", "property": "spin–orbit splittings at the band edges", "method": {"name": "r²SCAN with spin–orbit coupling", "program": "dft", "known_error": "In our tests on 11 semiconductors with no atom heavier than tellurium, r²SCAN's split-off energies were typically 5% under the measured ones (in Carrier and Wei, arXiv:cond-mat/0403409), while its gaps are usually too narrow, and its spin splittings have had only one test against measurement (Sakano et al., arXiv:1205.3005)."}, "notes": ["The bands, and so the gap, were made self-consistent with spin–orbit coupling, with no atom moved.", "The crystal has an inversion, which with time reversal keeps every level twofold, so no band's spins are split.", "The remaining notes are on the crystal's structure and ground state.", "The gap in r²SCAN+rVV10 is typically 20 to 30% too narrow, by our tests.", "With spin–orbit coupling a gap in r²SCAN+rVV10 is usually too narrow, so it needn't be nearer the real one than the gap without."], "values": {"r²SCAN_gap_without_the_coupling_eV": 1.99, "r²SCAN_gap_with_the_coupling_eV": 1.76, "valence_top_at": "Γ", "conduction_bottom_at": "Γ", "valence_spin_splitting_meV": 0, "valence_spin_splitting_coefficient_α_eV_Å": 0, "conduction_spin_splitting_meV": 0, "conduction_spin_splitting_coefficient_α_eV_Å": 0}, "structure": {"cell": {"a": 9.579, "c": 23.565}, "sites": [["Ba", "6c", 0, 0, 0.245], ["Ba", "18h", 0.1648, 0.8352, 0.5775], ["Te", "3a", 0, 0, 0], ["Te", "9e", 0.5, 0, 0], ["Se", "9d", 0.5, 0, 0.5], ["S", "3b", 0, 0, 0.5]], "relaxed_in": "r²SCAN+rVV10", "starting_structure": "a calculated one from the Alexandria database"}, "ground_state": {"method": "r²SCAN+rVV10", "program": "dft", "energy_above_hull_meV_per_atom": 19, "magnetic_order": "none"}, "notes_on_the_results": {"notes": ["Without the coupling, the conduction edge at Γ has three levels within 5.4 meV. With it, the second pair of levels there lies under 1 meV higher than the first, and the third 5.5 meV higher. The closest fit to one threefold level has a split-off energy of under 1 meV. That doesn't count as a value, since unrelated levels can fit so small an energy by chance.", "Without the coupling, the valence edge isn't a threefold level that lies clear of the other bands, so it gets no split-off energy."]}, "run_times": {"this_property": ["r²SCAN single point, 2 runs (16 atoms): 10 s (16 k-points) and 19 s (4×4×4 k-mesh) on 4 vCPUs (AMD EPYC).", "r²SCAN single point with band energies (16 atoms, 16 k-points, bands at 26 k-points): 9 s on 16 vCPUs (AMD EPYC).", "r²SCAN single point with band energies (16 atoms, 16 k-points, bands at 3 k-points): 18 s on 4 vCPUs (AMD EPYC).", "r²SCAN+SOC single point with band energies (16 atoms, 16 k-points, with a search for the band edges over many further k-points): 16 s on 16 vCPUs (AMD EPYC).", "Together these used 9.8 vCPU-minutes."]}}